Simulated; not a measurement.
{"formula": "Cu2BeSnS4", "space_group": "I-42m", "property": "point defect", "of": {"defect": "Li on Be's site"}, "method": {"name": "r²SCAN supercell at one k-point, searched from several starting structures in PBEsol, corrected for its size, and set against HSE06's band edges", "program": "VASP 6.6.1, with our DFT code for the band edges and the permittivity, and pydefect 0.10.1 for the correction", "known_error": "Twenty-four acceptors' levels were 0.26 eV from measured ones on average, and mostly too deep; formation energies were 0.5 eV off for Schottky and Frenkel pairs, nearly all in halides, and a like calculation of neutral oxygen vacancies was 0.8 eV off."}, "notes": ["Charges from +1 to −1 were calculated, in a supercell of 48 atoms whose images lie 9.9 Å apart. There, at one mean-value k-point, away from Γ, VASP relaxed eight defect structures with PBEsol, and then, with r²SCAN, the best at each charge that the defect held. A relaxation stops, often at its first step in the second functional, once it is predicted to gain under 4 meV more in the first or 8 meV in the second, and that gain is counted. One that runs out of steps may have up to 50 meV left. The size correction (after Kumagai and Oba) uses a static permittivity of 9.6 to 10.8 by axis, from our DFT code's perturbation theory with r²SCAN. That functional gives this crystal a direct gap of only 0.34 eV, so the permittivity is a rough one, from a coarse k-mesh that avoids the points of high symmetry.", "Only the nearest neighbours are listed, so longer bonds may be left out.", "The remaining notes are on the crystal's structure and ground state.", "r²SCAN puts Cu's and Ag's filled d levels too high, so such a compound's gap is typically 0.6 to 1.1 eV too narrow, and can close."], "caution": "Some of these results are doubtful; see the notes after them.", "values": {"host_band_gap_eV": 1.16, "stable_charges": [0, -1], "further_charges_may_be_stable": true, "transition_levels": [{"charges": "0/-1", "above_valence_band_eV": null, "below_conduction_band_eV": null}], "formation_energy_with_fermi_level_at_valence_band_top_eV": {"0": null, "-1": 0.86}, "formation_energy_with_fermi_level_in_mid_gap_eV": 0.28, "growth_for_these_energies": {"favours_the_defect": "most", "chemical_potentials_from_elements_at_0_K_eV": {"Li": -2.18, "Be": -1.94}, "in_equilibrium_with": ["the phases into which the crystal would decompose, in its place", "solid BeS from the Materials Project", "solid SnS from the Materials Project", "solid Li₂BeSnS₄ from Alexandria"]}}, "structure": {"cell": {"a": 5.23, "c": 10.712}, "sites": [["Cu", "4d", 0, 0.5, 0.25], ["Be", "2a", 0, 0, 0], ["Sn", "2b", 0, 0, 0.5], ["S", "8i", 0.2243, 0.2243, 0.1255]], "relaxed_in": "r²SCAN", "starting_structure": "a calculated one, made by putting other elements into a structure from the Materials Project or the Crystallography Open Database and relaxing it with the learned potential PET-OMat"}, "ground_state": {"method": "r²SCAN", "program": "our DFT code", "energy_above_hull_meV_per_atom": 26, "magnetic_order": "none"}, "notes_on_the_results": {"notes": ["Aligned by the mean electrostatic potential, HSE06's valence-band top lies 0.69 eV below r²SCAN's, and its conduction-band bottom 0.10 eV above r²SCAN's, whose gap is 0.36 eV with the supercell's settings. These values leave out spin–orbit coupling, which hardly changes the ground state's gap. Unless it is said below, a deep level stays put while those edges move, so its depth changes by that edge's shift.", "The level (0/−1) isn't settled: at a charge of 0, the search for a trapped hole found only one that has at most a quarter of its orbital on any one atom, and whose depth this method can't give. It isn't known whether the defect can turn positive.", "At a charge of −1, it has 4 S at 2.33 Å, where Be had 4 S at 2.13 Å.", "These energies put the crystal 26 meV per atom above its competing phases of other formulas, which is within the functional's error, so it is taken as level with them, which narrows the chemical potentials' range or fixes them.", "These further numbers aren't settled. By r²SCAN's own states, at +1, 0 and −1, (0/−1) lies 0.07 eV inside the valence band. A carrier in a wide orbital is counted from its band edge there, and moves with it from r²SCAN to HSE06. The energy of a hole in a wide orbital depends on the cell. At its one k-point, the perfect crystal's highest filled level lies 0.30 eV below the valence-band top. At a charge of 0 the search for a trapped hole found one that is bound by 0.25 eV, but only 16% of it lies on its leading atom. The distortion that traps the hole costs 0.11 eV, so that its light would peak at 0.80 eV.", "These numbers aren't settled, and are only for information. With the Fermi level at the valence-band top, the formation energy came out at 0.78 eV or less at a charge of 0. A bound isn't a run's energy, but that of the next charge with a weakly bound carrier added.", "With the Fermi level at the valence-band top, the formation energy is 1.37 eV at a charge of +1. By these runs that charge is never stable, and in a larger cell the defect may not keep it.", "With the Fermi level less than 0.30 eV below the conduction-band bottom its energy is below zero, so it would form until it had pushed the Fermi level back."]}, "run_times": {"this_property": ["Our DFT code, HSE06 single point with band energies (8 atoms, 5×5×5 k-mesh, bands at 1 k-point): 39 s on 16 vCPUs (AMD EPYC).", "Our DFT code, r²SCAN single point with band energies (8 atoms, 147 k-points, bands at 4 k-points): 9 s on 4 vCPUs (AMD EPYC).", "Our DFT code, r²SCAN DFPT permittivity and Born charges with their ground state (8 atoms, 75 k-points): 4.8 min on 4 vCPUs (AMD EPYC).", "Our DFT code, r²SCAN DFPT Γ-point phonons with their ground state (8 atoms, 75 k-points): 15 min on 4 vCPUs (AMD EPYC).", "pydefect, finite-size charge corrections, 13 runs: 2 to 3 s each on 4 vCPUs (AMD EPYC), summing to 27 s.", "Its runs, timed or not, include those on the perfect crystal, and any on an element, but not those behind its hull of competing phases."]}}